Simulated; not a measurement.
{"formula": "Sr4MgAg", "space_group": "P2_1/m", "property": "electric field gradients and quadrupole couplings", "method": {"name": "r²SCAN", "program": "dft", "known_error": "In our tests on 74 crystals, 83 quadrupole couplings of various elements lay typically 10% from the measured ones, and within 25% four times in five, though small ones can be far off."}, "notes": ["The gradients are for atoms at rest. Vzz is the tensor's principal value of largest size. A coupling is the size of eQVzz/h, for the isotope's tabulated quadrupole moment Q (Stone, IAEA, INDC(NDS)-0833, 2021). A site's number counts its element's sites in the structure's order."], "caution": "Some of these results are doubtful; see the notes after them.", "values": {"sites": {"Sr1": {"Vzz_1e21_V_per_m2": -2.56, "asymmetry": 0.31, "isotope": "87Sr", "quadrupole_coupling_size_MHz": 18.9, "highest_NQR_line_MHz": 3.13}, "Sr2": {"Vzz_1e21_V_per_m2": -0.8, "asymmetry": 0.75, "isotope": "87Sr", "quadrupole_coupling_size_MHz": 5.89, "highest_NQR_line_MHz": 0.936}, "Sr3": {"Vzz_1e21_V_per_m2": 2.34, "asymmetry": 0.45, "isotope": "87Sr", "quadrupole_coupling_size_MHz": 17.3, "highest_NQR_line_MHz": 2.83}, "Mg": {"Vzz_1e21_V_per_m2": -0.74, "asymmetry": 0.39, "Vzz_axis": "along a", "isotope": "25Mg", "quadrupole_coupling_size_MHz": 3.54, "highest_NQR_line_MHz": 1.03}, "Ag": {"Vzz_1e21_V_per_m2": 2.8, "asymmetry": 0.31}}}, "structure": {"cell": {"a": 6.496, "b": 8.064, "c": 9.644, "beta": 100.93}, "sites": [["Sr", "2e", 0.1335, 0.25, 0.0598], ["Sr", "2e", 0.7873, 0.25, 0.6354], ["Sr", "4f", 0.3313, 0.5126, 0.7511], ["Mg", "2e", 0.2252, 0.25, 0.428], ["Ag", "2e", 0.6266, 0.25, 0.9584]], "relaxed_in": "r²SCAN", "starting_structure": "a calculated one from the Alexandria database"}, "ground_state": {"method": "r²SCAN", "program": "dft", "energy_above_hull_meV_per_atom": 70, "magnetic_order": "none"}, "notes_on_the_results": {"notes": ["At Sr1, Sr2, Sr3 and Ag, a coarser mesh of k-points may change the gradient by up to a quarter, or by 0.04 × 10²¹ V/m² where it is small."]}, "run_times": {"this_property": ["r²SCAN single point with electric field gradients, 2 runs (12 atoms): 13 s (168 k-points) and 15 s (400 k-points) on 16 vCPUs (AMD EPYC)."]}}